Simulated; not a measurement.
{"film": "hydrogenated amorphous silicon nitride (SiN:H) with 20% H", "guest": "Li", "charge": "0", "method": "Plane-wave PAW DFT in our DFT code, at Γ, in fixed periodic cells with one added atom of the guest. Many starts were proposed by a learned potential, and r²SCAN found every structure here, with a cutoff of 330 eV, coarse grids and a held total spin. Energies are single points at those structures, with a free spin and the program's search for lower electronic states, in r²SCAN, r²SCAN+rVV10 and PBEsol at 570 eV, and in HSE06 and DD-PBE0 at 510 eV. (The cutoffs are smooth, and the program's warnings quote their upper ends, 10% higher.) Another method may prefer another site, spin or path than r²SCAN's. DD-PBE0 is PBE0 with 1/ε∞ of exact exchange, here 0.28. A full shell with a wide gap was tested for a magnetic state only in r²SCAN. There is no spin–orbit coupling, and no thermal or zero-point term. A cell's highest filled and lowest empty Kohn–Sham levels are given where they lie at the guest, shifted for its images, which can put them outside the gap.", "cells": "The film is modelled by 5 periodic cells, with no surface, which were chosen from 12 for a low energy and a wide gap. Each was built from chosen groups, with no dangling bond, by Wooten, Winer and Weaire's bond switching on our own rough springs, at a chosen 2.5 g/cm³, so its chemistry is assumed, and a deposited film has more defects. The learned potential PET-MAD-S 1.6 then relaxed each, with or without a brief anneal, and kept whichever of 40 or more local disturbances lowered it, and r²SCAN+rVV10 relaxed it to zero stress. This record uses 4 of them. Once relaxed, the fourth has one twofold N.", "check_against_measurements": "This film and charge haven't been checked. In the method's main check, which it missed, singly charged ions' barriers in SiO₂ and As₂Se₃ were about a quarter too low. Six looser comparisons were from 56% too low to 31% too high, and four disputed or doubtful measurements were missed by factors of 2 to 9.", "known_errors": "Cells' barriers scatter by a median 21% of their mean. A missed chain leaves a barrier too high, and a missed site too low. Searched twice as hard from another seed, 11 barriers under 2.8 eV moved by a mean of 7% (37% at worst). Higher ones are usually too high: 11 moved by a mean of 12% (39% at worst), mostly downwards. The RPA, at r²SCAN's structures, differed from 113 full shells' barriers by a mean of 4%, and VASP's r²SCAN from 14 barriers by 1%. In cells four times as large, 9 barriers at charge +1 moved by a mean of 1.4%, and 3 other saddles weren't found again. Real films have rarer and deeper traps, and other defects, than a few small cells do.", "film_alone": {"atoms_in_a_cell": {"Si": 44, "N": 62, "H": 26}, "density_g_per_cm3": 2.55, "r²SCAN_permittivity_at_Γ_as_a_median_of_three_cells": {"static": 6.71, "optical": 3.53}, "gap_at_Γ_eV": {"r²SCAN": 4.3, "r²SCAN+rVV10": 4.19, "PBEsol": 3.71, "HSE06": 5.17, "DD-PBE0": 6.19}, "flaws_summed_over_these_cells": {"N with 4 bonds": 1, "N with 2 bonds": 1}}, "definitions": "A cell's barrier is the highest top on the lowest chain of hops found that takes the guest from its lowest site to a site at least 10 Å away, and counts from the lowest site. The search, in r²SCAN, pulled the guest from the low sites in many directions, ran elastic bands between some of them, converged the saddles that mattered, and relaxed to both sides of each. The other methods were run only at the first site and r²SCAN's one or two highest tops, so they can miss their own highest. It's that atom's own barrier, with no field and no other defect. The charge is the whole cell's, and the barrier has no correction for its images. The film's strain energy is that of its atoms as they stand, with the guest taken away, over the untouched film. Its lasting change compares the last site with the first, each emptied and relaxed. Two of the film's atoms count as bonded up to 0.33 Å over their covalent radii's sum, unless both are Si, Ge, B or P and they share two or more N, O or C neighbours. A bond is listed as broken or made only if their distance also changes by over 0.5 Å, and a metal's contacts with metals, Si or Ge aren't listed.", "this_charge's_mean_energy_over_the_stablest_at_mid-gap_eV": {"r²SCAN": 0.54, "HSE06": 0.87}, "methods_spread_percent_of_r²SCAN's": 6, "methods_agree_on_the_cells'_order": true, "by_cell": {"cell 1": {"search": "236 pulls and 19 bands met 87 sites and 16 converged saddles, in 7,512 force calls, of which the last 3,860 gained little or nothing.", "r²SCAN": {"lowest_site": {"neighbours_Å": "N 2.05, H 2.06, N 2.08, N 2.08, N 2.21", "guest's_Bader_charge_e": 0.89, "highest_filled_level": {"over_the_film's_valence_edge_eV": 0.87, "share_on_the_guest": 0.01}, "film's_strain_energy_eV": 3.13, "atoms_within_3.6_Å_of_the_guest_xyz": "N 0.22 2.04 0.06; H 0.96 -1.78 0.37; N -1.51 -0.24 -1.41; N 1.73 -1.11 0.32; N -1.32 -1.18 1.33; Si -2.30 -1.24 -0.05; N 1.20 0.93 2.19; Si 1.95 -0.60 2.01; Si 1.67 2.13 1.04; H 2.21 1.26 -1.47; Si -1.97 1.41 -1.67; Si -1.34 2.55 0.78; N 1.53 1.43 -2.21; Si 0.62 2.71 -1.49; N -2.67 1.82 -0.12; H -0.57 -2.75 -1.65; Si -0.79 -1.37 2.95; Si 2.83 -1.55 -0.94; N -1.31 2.08 2.43; N 0.99 -1.75 2.84; Si -1.54 -1.14 -2.92; N 2.07 -1.35 -2.55; N -0.96 2.71 -2.15; Si -0.02 1.37 3.32"}, "highest_top": {"distance_from_the_lowest_site_Å": 2.1, "film's_bonds_changed_since_then": "none", "neighbours_Å": "N 1.82, N 1.95, N 2.10, Si 2.28", "guest's_Bader_charge_e": 0.87, "cell's_moment_μB": 1.0, "guest's_Hirshfeld_moment_μB": 0.01, "lowest_empty_level": {"over_the_film's_valence_edge_eV": 2.29, "share_on_the_guest": 0.01}, "film's_strain_energy_eV": 3.33, "atoms_within_3.6_Å_of_the_guest_xyz": "N 0.10 -1.82 0.13; N 0.26 1.59 1.10; N -1.06 1.22 -1.34; Si 0.25 2.20 -0.56; Si -0.73 -1.86 -1.38; H -0.55 1.88 1.64; N 1.76 1.59 -1.23; Si 1.54 0.84 2.05; Si 0.77 -1.99 1.69; N 0.03 -0.85 -2.70; N 2.71 0.38 0.88; N -2.37 -1.22 -1.35; Si -2.67 0.48 -1.29; H 2.34 -1.47 -1.30; Si -0.38 0.81 -2.93; N 1.01 -0.58 2.90; Si 3.21 1.58 -0.27"}, "hops": [{"neighbours_at_the_top_Å": "N 1.82, N 1.95, N 2.10, Si 2.28", "neighbours_there_Å": "N 1.98, N 2.10, N 2.57, Si 2.75", "guest_moves_Å": 3.4, "film's_largest_move_Å": 1.1}, {"neighbours_at_the_top_Å": "H 2.07, N 2.30", "neighbours_there_Å": "N 2.11, N 2.15, N 2.37", "guest_moves_Å": 3.4, "film's_largest_move_Å": 1.1, "lesser_sites_passed": 1}, {"neighbours_at_the_top_Å": "N 2.30, N 2.33", "neighbours_there_Å": "N 1.99, N 2.03, N 2.14, N 2.28", "guest_moves_Å": 4.9, "film's_largest_move_Å": 1.3, "lesser_sites_passed": 2}], "film's_bonds_changed_at_the_end": "none", "lasting_change_in_the_film_eV": 0.0}}, "cell 2": {"search": "11 paths that a learned potential proposed, 227 pulls and 16 bands met 134 sites and 48 converged saddles, in 12,028 force calls, of which the last 4,045 gained little or nothing.", "r²SCAN": {"lowest_site": {"film's_bonds_changed": "none", "neighbours_Å": "N 2.04, N 2.11, H 2.15, N 2.35, N 2.53", "guest's_Bader_charge_e": 0.9, "guest's_Hirshfeld_moment_μB": 0.01, "film's_strain_energy_eV": 1.71, "atoms_within_3.6_Å_of_the_guest_xyz": "N -0.02 0.56 1.97; N 0.62 2.01 -0.16; H -1.34 0.39 -1.63; N 1.95 -0.96 0.91; H -0.26 2.48 -0.33; H 0.12 -2.52 0.13; N 0.56 -1.22 -2.15; Si 1.04 -0.78 2.32; Si -0.34 0.16 -2.70; Si 1.06 2.09 1.64; Si 0.82 -2.63 -1.14; Si 1.67 2.03 -1.50; Si 3.08 0.30 0.45; N 2.84 0.77 -1.18; H 1.43 -1.09 -2.69; N 0.76 1.50 -2.87; N -2.36 -2.31 0.64; Si -1.40 0.74 3.01; H -1.62 -2.93 0.96; N 0.25 -2.25 2.66; N 2.82 1.70 1.40"}, "highest_top": {"distance_from_the_lowest_site_Å": 4.9, "film's_bonds_changed_since_then": "none", "neighbours_Å": "H 1.90, N 2.04, N 2.42, Si 2.45", "guest's_Bader_charge_e": 0.89, "cell's_moment_μB": 1.0, "guest's_Hirshfeld_moment_μB": 0.1, "highest_filled_level": {"over_the_film's_valence_edge_eV": 2.37, "share_on_the_guest": 0.16}, "film's_strain_energy_eV": 1.38, "atoms_within_3.6_Å_of_the_guest_xyz": "H 1.09 1.16 -1.03; N -1.56 -0.46 1.23; H -1.41 0.50 1.53; N 0.66 -1.95 1.26; Si 0.35 -2.35 -0.57; H -0.13 1.34 2.40; Si -0.66 -1.58 2.21; H 2.67 0.18 1.30; N 2.95 -0.04 0.35; Si 2.59 1.23 -0.84; H -1.83 1.97 -1.51; N -0.03 -2.22 -2.30; H -1.01 -2.02 -2.49; N -2.26 1.31 -2.14; Si -3.23 -0.76 1.04; N 2.13 -2.69 -0.75; H -0.22 -0.88 3.40"}, "hops": [{"top_eV": 0.6, "top_is": "the highest point of a pull or a band, as no saddle converged", "neighbours_at_the_top_Å": "H 1.83, N 2.14, N 2.37", "next_site_eV": 0.21, "neighbours_there_Å": "N 2.01, N 2.09, H 2.15", "guest_moves_Å": 1.8, "film's_largest_move_Å": 1.3}, {"top_eV": 0.72, "neighbours_at_the_top_Å": "H 1.99, N 2.01, N 2.10", "next_site_eV": 0.18, "neighbours_there_Å": "N 2.00, N 2.11", "guest_moves_Å": 2.3, "film's_largest_move_Å": 1.9}, {"top_eV": 0.77, "top_is": "a site with next to no barrier beside it", "neighbours_at_the_top_Å": "N 2.10, H 2.12, N 2.27, N 2.55, N 2.55", "next_site_eV": 0.32, "neighbours_there_Å": "N 2.02, N 2.13", "guest_moves_Å": 1.0, "film's_largest_move_Å": 2.1, "lesser_sites_passed": 1}, {"neighbours_at_the_top_Å": "H 1.90, N 2.04, N 2.42, Si 2.45", "next_site_eV": 0.39, "neighbours_there_Å": "N 2.06, N 2.07", "guest_moves_Å": 4.6, "film's_largest_move_Å": 2.1, "lesser_sites_passed": 2}, {"top_eV": 0.9, "neighbours_at_the_top_Å": "N 2.09, N 2.17, N 2.24, N 2.37", "next_site_eV": 0.14, "neighbours_there_Å": "N 2.00, N 2.18, N 2.29, N 2.30", "guest_moves_Å": 2.2, "film's_largest_move_Å": 2.0, "lesser_sites_passed": 2}, {"top_eV": 0.85, "neighbours_at_the_top_Å": "N 2.15, N 2.35, N 2.36", "next_site_eV": 0.74, "neighbours_there_Å": "H 1.84, N 2.04, N 2.12, N 2.40", "guest_moves_Å": 5.5, "film's_largest_move_Å": 1.7, "lesser_sites_passed": 3}], "film's_bonds_changed_at_the_end": {"broken": {"Si–N": 1}, "made": {"Si–N": 1}}, "lasting_change_in_the_film_eV": -0.02}}, "cell 3": {"search": "150 pulls and 12 bands met 44 sites and 9 converged saddles, in 5,071 force calls, of which the last 3,744 gained little or nothing.", "r²SCAN": {"lowest_site": {"film's_bonds_changed": "none", "neighbours_Å": "N 2.01, H 2.15, N 2.23, N 2.37", "guest's_Bader_charge_e": 0.91, "guest's_Hirshfeld_moment_μB": 0.01, "film's_strain_energy_eV": 1.52, "atoms_within_3.6_Å_of_the_guest_xyz": "N -1.13 1.62 -0.39; H 1.09 0.55 -1.76; N -0.11 -0.15 2.22; N -2.22 -0.55 0.61; H -0.80 2.55 -0.16; H 2.61 0.60 0.44; N -1.72 -0.24 -2.14; Si -1.50 -1.16 2.01; Si -2.46 1.10 0.66; Si -2.59 -1.22 -0.93; H 1.20 -1.79 -2.20; Si -1.72 1.61 -2.02; Si 1.41 -0.48 -2.81; Si -0.70 1.36 2.97; N 2.39 -1.61 1.77; N -1.10 -2.73 1.67; Si 1.32 -0.93 2.98; Si 3.33 -0.70 0.56; N -2.10 -2.82 -0.75"}, "highest_top": {"distance_from_the_lowest_site_Å": 5.7, "film's_bonds_changed_since_then": "none", "neighbours_Å": "H 1.94, N 2.05", "guest's_Bader_charge_e": 0.92, "cell's_moment_μB": 1.0, "film's_strain_energy_eV": 2.28, "atoms_within_3.6_Å_of_the_guest_xyz": "H 1.16 1.46 0.52; N 0.36 -1.13 1.66; N 0.31 2.02 0.37; H -0.11 -1.90 1.17; H -1.42 -0.81 -1.94; N 2.41 -1.24 0.13; H -1.61 -2.26 0.19; N -1.69 0.08 -2.34; H -2.47 1.34 0.80; H -2.06 -0.11 2.08; Si 2.02 -1.57 1.79; N 0.99 -0.30 -3.02; H 2.47 -2.08 -0.45; Si -0.33 0.91 -3.15; Si 0.86 3.05 -0.99; Si -0.37 -1.15 3.22; Si 0.05 2.87 1.94; N -1.94 -0.80 2.81; N 0.58 2.35 -2.56"}, "hops": [{"top_eV": 0.98, "neighbours_at_the_top_Å": "N 2.03, N 2.26", "next_site_eV": 0.77, "neighbours_there_Å": "N 2.04, N 2.05", "guest_moves_Å": 4.6, "film's_largest_move_Å": 0.5, "lesser_sites_passed": 1}, {"top_eV": 1.03, "neighbours_at_the_top_Å": "H 1.94, N 2.05", "next_site_eV": 0.38, "neighbours_there_Å": "N 2.06, H 2.07, H 2.07, N 2.23, N 2.25, N 2.39", "guest_moves_Å": 4.2, "film's_largest_move_Å": 0.7}, {"top_eV": 0.49, "neighbours_at_the_top_Å": "N 1.94, N 2.30, N 2.51, Si 2.60, Si 2.66, Si 2.70", "next_site_eV": 0.07, "neighbours_there_Å": "N 2.11, N 2.28, N 2.46, Si 2.65", "guest_moves_Å": 2.4, "film's_largest_move_Å": 0.6}, {"top_eV": 0.35, "neighbours_at_the_top_Å": "N 2.28, N 2.50, Si 2.55, N 2.57", "next_site_eV": 0.0, "neighbours_there_Å": "N 2.01, H 2.15, N 2.23, N 2.37", "guest_moves_Å": 2.5, "film's_largest_move_Å": 0.2}], "film's_bonds_changed_at_the_end": "none", "lasting_change_in_the_film_eV": 0.0}}, "cell 4": {"search": "310 pulls and 25 bands met 97 sites and 23 converged saddles, in 11,218 force calls, of which the last 3,790 gained little or nothing. It had gone on from a lower site that was found after it first ended.", "r²SCAN": {"lowest_site": {"film's_bonds_changed": {"broken": {"Si–N": 3}, "made": {"Si–N": 2}}, "neighbours_Å": "N 2.00, N 2.11, N 2.26", "guest's_Bader_charge_e": 0.9, "guest's_Hirshfeld_moment_μB": 0.06, "highest_filled_level": {"over_the_film's_valence_edge_eV": 1.18, "share_on_the_guest": 0.07}, "film's_strain_energy_eV": 1.46, "atoms_within_3.6_Å_of_the_guest_xyz": "N 1.44 1.39 -0.08; N 0.51 0.28 2.03; N -1.60 -1.43 0.71; H -0.52 0.71 -2.26; N 0.78 -2.34 0.92; H -2.31 -1.32 -0.01; Si 1.89 1.23 1.51; Si 0.81 -1.36 2.32; Si -0.77 -2.90 0.46; Si 1.97 -1.07 -2.05; Si -0.75 1.01 3.00; Si 1.44 2.92 -0.58; H 1.54 -3.01 0.88; Si -0.33 2.08 -2.81; N 0.01 3.19 -1.54; N -2.39 0.46 2.60; Si -2.59 -1.20 2.16"}, "highest_top": {"distance_from_the_lowest_site_Å": 8.2, "film's_bonds_changed_since_then": "none", "neighbours_Å": "H 1.64, N 2.05, N 2.11, N 2.30, Si 2.48", "guest's_Bader_charge_e": 0.89, "cell's_moment_μB": 1.0, "highest_filled_level": {"over_the_film's_valence_edge_eV": 1.26, "share_on_the_guest": 0.01}, "lowest_empty_level": {"over_the_film's_valence_edge_eV": 3.34, "share_on_the_guest": 0.01}, "film's_strain_energy_eV": 1.96}, "hops": [{"top_eV": 1.93, "neighbours_at_the_top_Å": "H 1.78, N 2.54, Si 2.62", "next_site_eV": 1.44, "neighbours_there_Å": "N 1.99, N 2.08, H 2.14", "guest_moves_Å": 5.8, "film's_largest_move_Å": 1.3, "lesser_sites_passed": 3}, {"top_eV": 1.63, "neighbours_at_the_top_Å": "N 1.98, N 2.01, H 2.08", "next_site_eV": 1.03, "neighbours_there_Å": "N 2.06, N 2.23, N 2.29, N 2.51", "guest_moves_Å": 3.9, "film's_largest_move_Å": 1.7, "lesser_sites_passed": 4}, {"top_eV": 1.95, "neighbours_at_the_top_Å": "H 1.64, N 2.05, N 2.11, N 2.30, Si 2.48", "next_site_eV": 1.1, "neighbours_there_Å": "N 2.12, N 2.19, N 2.33", "guest_moves_Å": 5.6, "film's_largest_move_Å": 1.5, "lesser_sites_passed": 1}], "film's_bonds_changed_at_the_end": "none", "lasting_change_in_the_film_eV": 0.09}}}, "doubts": ["Some of these results are doubtful; see the notes after them."], "notes_on_the_results": {"doubts": ["At the lowest site in cell 2, in PBEsol, an electron lies in the film, away from the guest.", "At the lowest site in cell 2, in r²SCAN, r²SCAN+rVV10, HSE06 and DD-PBE0, much of the spin lies in the film, away from the guest.", "At the lowest site in cell 3, in r²SCAN, r²SCAN+rVV10, PBEsol and HSE06, an electron lies in the film, away from the guest.", "At the lowest site in cell 3, in DD-PBE0, much of the spin lies in the film, away from the guest.", "At the highest top in cell 3, in r²SCAN, r²SCAN+rVV10, PBEsol and HSE06, an electron lies in the film, away from the guest.", "At the highest top in cell 3, in DD-PBE0, much of the spin lies in the film, away from the guest."]}, "run_times": ["further relaxations at one charge, in r²SCAN at the searches' cutoff, in our DFT code, 4 runs (133 atoms): 75 to 93 s each on one H200.", "a stretch of the search for hops, in r²SCAN at the searches' cutoff, in our DFT code, 5 runs (133 atoms): 688 to 1,211 s each on one H200.", "bands that could complete a lower chain, in r²SCAN at the searches' cutoff, in our DFT code, 4 runs (133 atoms): 31 to 96 s each on one H100.", "single points in r²SCAN, with the search for lower states, in our DFT code, 13 runs (132 to 133 atoms): 73 to 1,104 s each on 8 vCPUs (AMD EPYC, Intel Xeon).", "single points in r²SCAN, then r²SCAN+rVV10, then PBEsol, with the search for lower states, in our DFT code, 11 runs (133 atoms): 179 to 642 s each on 8 vCPUs (AMD EPYC, Intel Xeon).", "single points in HSE06, then DD-PBE0, with the search for lower states, in our DFT code, 8 runs (133 atoms): 20 to 42 s each on one H200.", "relaxations of the film with the guest taken out, in r²SCAN at the searches' cutoff, in our DFT code, 5 runs (132 atoms): 137 to 306 s each on 4 vCPUs (AMD EPYC, Intel Xeon).", "searches for saddles and their ends with a learned potential, and not DFT, 2 runs (133 atoms): 442 to 537 s each on one shared H100.", "saddles from proposed paths, in r²SCAN at the searches' cutoff, in our DFT code (133 atoms): 191 s on one H200.", "a stretch of the search for hops, in r²SCAN at the searches' cutoff, in our DFT code (133 atoms): 1,068 s on one H100.", "single points in HSE06, then DD-PBE0, with the search for lower states, in our DFT code, 3 runs (133 atoms): 32 to 41 s each on one H100."]}